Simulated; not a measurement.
{"formula": "TbAu2Al2", "space_group": "P4/nmm", "property": "phonon-limited electrical resistivity", "method": {"name": "Harmonic phonons and their coupling to the electrons by linear response in r²SCAN, without spin–orbit coupling, and then the Boltzmann equation, whose result our own script scales to the converged plasma energy", "program": "our DFT code", "known_error": "In our tests it gave 0.35 to 1.6 times the measured resistivities of 37 compounds, and typically 0.85 times, but no crystal in those tests has 4f moments."}, "notes": ["The mesh of phonons stands for a supercell 12 Å wide. The electrons' smearing of 0.4 eV, with which the phonons were calculated, can hide a weak charge-density wave. For the sums over the Fermi surface, the phonons and their coupling were interpolated onto a much denser mesh.", "The resistivity that is given without an axis is the inverse of the conductivity's mean over directions, the mean free path is a mean too, and the plasma energy a root mean square.", "The 4f moments of Tb, which would scatter the carriers too, are left out. Spin–orbit coupling is left out, which may matter with Au.", "In our tests on 20 superconductors, λ in r²SCAN was typically 1.5 times the value inferred from experiment.", "The remaining notes are on the crystal's structure and ground state.", "Tb is calculated as trivalent, with its 4f electrons held in the core, so their moment and levels are left out. Its PAW file is pslibrary's, regenerated with an added f projector that was set by agreement with VASP.", "The ground state's values with spin–orbit coupling are our DFT code's without it, plus the changes that VASP finds in r²SCAN, since our DFT code can't add it with our PAW files that hold 4f electrons in the core."], "caution": "Some of these results are doubtful; see the notes after them.", "values": {"resistivity_300K_microohm_cm": 19, "resistivity_by_axis_300K_microohm_cm": {"a": 16, "c": 25}, "resistivity_rise_300K_percent_per_K": 0.35, "resistivity_77K_microohm_cm": 3.7, "resistivity_of_8nm_wire_along_best_of_three_axes_300K_microohm_cm": 28, "current_weighted_mean_free_path_300K_nm": 7.0, "drude_lifetime_300K_fs": 8.5, "electronic_thermal_conductivity_by_wiedemann_franz_300K_W_per_m_K": 40, "plasma_energy_eV": 5.6, "plasma_energy_by_axis_eV": {"a": 6.0, "c": 4.7}, "root_mean_square_fermi_speed_1e6_m_per_s": 0.75, "states_of_both_spins_at_fermi_level_per_eV_per_atom": 0.41, "electron_phonon_coupling_lambda": 0.46, "transport_electron_phonon_coupling": 0.5, "phonon_energy_below_which_half_of_the_transport_coupling_lies_meV": 9.3, "phonon_energy_below_which_half_of_the_resistivity_at_77K_lies_meV": 8.7}, "structure": {"origin_choice": 2, "cell": {"a": 4.314, "c": 10.464}, "sites": [["Tb", "2c", 0.25, 0.25, 0.249], ["Au", "2a", 0.75, 0.25, 0], ["Au", "2c", 0.25, 0.25, 0.6333], ["Al", "2b", 0.75, 0.25, 0.5], ["Al", "2c", 0.25, 0.25, 0.868]], "relaxed_in": "r²SCAN", "starting_structure": "a calculated one from the Materials Project"}, "ground_state": {"method": "r²SCAN", "program": "our DFT code", "energy_above_hull_meV_per_atom": 0, "magnetic_order_without_4f_moments": "none"}, "notes_on_the_results": {"notes": ["In μΩ cm, the resistivity is 1207 times the transport coupling, λ_tr, over the square of the plasma energy in eV, times 0.97 for how fully 300 K excites the phonons, and times 0.99 for the rest: the current favours the states that scatter least, and the bands change within kT of the Fermi level. The rise with temperature and the value at 77 K are by Ziman's formula, which at 77 K lay 10 to 80% above the full Boltzmann equation in our tests.", "The wire is a square one along a, the best of three directions at right angles, whose walls scatter every electron diffusely. Wires in other directions may differ: in our two tests on cubic metals, they gave up to 7% more in NiAl, and about twice as much in ReO₃.", "The mean free path isn't scaled to the converged plasma energy, and its convergence with the mesh for the Fermi surface wasn't checked. With an eighth of the points on the mesh for the Fermi surface, the resistivity comes out within 1%, and the wire's differs by under 1%. The full mesh's density of states is within 3% of the converged one. The phonons' own mesh wasn't refined. At q = (0, 0, 0.5), q = (0.5, 0, 0.5) and q = (0.5, 0.5, 0.5) in the reciprocal axes of the cell that is given, where a distortion would double the primitive cell, the phonons are merely interpolated, so an instability there could be missed."]}, "run_times": {"this_property": ["Our DFT code, r²SCAN single point, 2 runs (10 atoms): 16 s (64 k-points) and 21 s (432 k-points) on 4 vCPUs (Intel Xeon).", "Our DFT code, r²SCAN relaxation (10 atoms, 196 k-points, 5 steps): 33 s on 4 vCPUs (Intel Xeon).", "Our DFT code, r²SCAN relaxation (10 atoms, 432 k-points, 4 steps): 16 s on 16 vCPUs (Intel Xeon).", "Our DFT code, r²SCAN DFPT electron–phonon coupling with its ground state, Boltzmann resistivity and Eliashberg equations (10 atoms, 216 k-points, 8-point q-mesh, 4,096-point fine k- and q-mesh): 31 min on 60 vCPUs (Intel Xeon).", "Together these used 31 vCPU-hours."]}}